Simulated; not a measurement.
{"formula": "RbCl", "space_group": "Fm-3m", "property": "the elastic constants, and the bulk, shear and Young's moduli, in a hybrid", "method": {"name": "small strains in a hybrid, starting from the crystal as relaxed in PBE0", "program": "dft", "run_in": "PBE0", "as_run": ["The DFT code strained the relaxed crystal in PBE0. Its stresses are corrected for a coarse k-mesh by runs of r²SCAN."], "in_general": "The crystal is strained slightly along each independent direction, in the hybrid that relaxed it and its own magnetic order. Each cell's atoms are relaxed on a coarse k-mesh, and r²SCAN's change of stress on a fine one corrects for that, except in a magnetic or correlated insulator, or where a strain nearly closes r²SCAN's gap. The moduli are Hill's means at 0 K. The DFT code relaxes the crystal and each strained cell's atoms, and gives the stresses. Our own scripts combine them and fit the constants."}, "notes": ["The DFT code strained the relaxed crystal in PBE0. Its stresses are corrected for a coarse k-mesh by runs of r²SCAN."], "values": {"bulk_modulus_in_GPa": 15, "shear_modulus_in_GPa": 8, "Young's_modulus_in_GPa": 20}, "structure": {"cell": {"a": 6.655}, "sites": [["Rb", "4a", 0, 0, 0], ["Cl", "4b", 0.5, 0.5, 0.5]], "relaxed_in": "PBE0", "starting_structure": "a measured one from the Crystallography Open Database"}, "notes_on_the_results": {"notes": ["Elastic constants in GPa (atoms relaxed under strains of about 1%): C₁₁ = 34.2, C₁₂ = 5.5, C₄₄ = 5.3.", "A polycrystal, by Hill's mean: bulk modulus 15.1 GPa, shear modulus 8.0 GPa, Young's modulus 20.5 GPa, Poisson's ratio 0.27.", "Held at the hybrid's lattice and not its own, and with its atoms relaxed, r²SCAN gives a bulk modulus of 15.3 GPa and a shear modulus of 8.1 GPa."]}, "run_times": {"this_calculation": ["r²SCAN relaxation in a fixed cell for the elastic constants, 3 runs (2 atoms, 6×6×6 k-mesh, 1 step): 1 to 2 s each on 4 vCPUs (AMD EPYC), summing to 5 s.", "PBE0 relaxation in a fixed cell for the elastic constants, 2 runs (2 atoms, 4×4×4 k-mesh, 1 step): 3 to 4 s each on 16 vCPUs (AMD EPYC).", "r²SCAN single point for the elastic constants, 4 runs (2 atoms): from 1 s (4×4×4 k-mesh) to 1 s (6×6×6 k-mesh) on 4 vCPUs (AMD EPYC), summing to 4 s.", "Together these used 2.5 vCPU-minutes."]}}